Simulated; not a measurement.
{"material": "amorphous SiO₂/largely crystalline HfO₂ with an oxide layer of 75% Dy and 25% Y", "family": "dipole layers between amorphous silica and largely crystalline hafnia", "design": {"dopant": "Y", "codopant": "Dy", "share": 75}, "added_cations_1e14_per_cm2": {"Dy": 5.44, "Y": 1.81}, "method": "Learned potentials made this structure. NEP89 quenched the two films, and PET-MAD relaxed them, and then, with every mass set to 25 u, melted the middle of the stack at 5000 K, held it at 3200 K for 4.5 ps, cooled it to 1400 K in 9 ps and then to 100 K, and relaxed it. r²SCAN in our DFT code at 500 eV (PAW, Γ point, dipole correction) then relaxed it for up to 12 steps, towards 0.12 eV/Å. Atoms tagged 0 stayed where the potentials put them, and those tagged 2 moved as one body. The undoped stacks' and crystalline oxides' values were calculated beforehand in our DFT code, with the same PAW files. A threshold shift is the vacuum step of a blank, which is the same stack with a layer of HfO₂, less this stack's. The learned potential is poor for open 4f shells, so it melted Y in place of Dy, and only the DFT relaxation tells the two apart. There Dy is trivalent, with its 4f electrons held in the core, so their levels are left out of the gap.", "check_against_measurements": "This method missed its check: for six elements, differences between mean shifts were 0.32 V off, where 0.25 was allowed and predicting no change gives 0.44. That supports a large change's direction, and not its size. The other quantities are unchecked. Measured with Dy alone, in other stacks: about −0.25 V from a 1 nm cap, of which an unknown share reached the interface (Van Elshocht et al., Journal of Vacuum Science and Technology B 27, 209, 2009). Measured with Y alone, in other stacks: −0.14 V for 0.1 nm of its oxide, and −0.22 V for 0.7 nm (Zheng et al., IEEE Transactions on Electron Devices, 2022).", "limits": "There is no silicon channel, gate metal or fixed charge, and the layer was put at the interface by hand. The potentials have no explicit long-range electrostatics. PET-MAD's energies favour large dipoles more than r²SCAN's do, so it probably exaggerates differences between layers. The slab's free faces can set its gap. The melt's height is fixed by an assumed volume for each oxide, which the added thickness mostly repeats.", "note": "This is one small glass. Its step scatters from glass to glass by 0.6 to 1.2 V, depending on the layer, so only the mean of many is a prediction. A state's shares are as our DFT code divides it among the atoms, and another division would give other shares.", "caution": "Some of these results are doubtful; see the notes after them.", "zero_of_the_shifts": "The blank only adds HfO₂ to HfO₂, which should shift nothing, yet its vacuum step lies 0.26 ± 0.05 V from that of the stack with no layer, for an unknown cause. So the zero of these shifts is unsure by about that much, and those from the blank were mostly more negative than the measured ones.", "threshold_shift_of_all_cells_V": {"mean": -0.321, "standard_error": 0.068, "cells": 128, "mean_from_the_stack_with_no_layer": -0.056}, "r2SCAN": {"vacuum_step_hafnia_less_silica_eV": -2.6, "slab_gap_eV": 3.603, "highest_filled_state_shares": {"O": 0.96, "Si": 0.03, "Hf": 0.0, "Y": 0.01, "Dy": 0.0}, "lowest_empty_state_shares": {"O": 0.39, "Si": 0.0, "Hf": 0.61, "Y": 0.0, "Dy": 0.0}, "threshold_shift_V": 0.992, "largest_force_left_eV_per_angstrom": 0.542, "dopants": {"Dy": {"effective_coordination_number": 5.1, "oxygen_bond_angstrom": 2.242, "share_of_its_oxygens_on_Si": 0.46, "share_of_its_oxygens_on_Hf": 0.62}, "Y": {"effective_coordination_number": 5.46, "oxygen_bond_angstrom": 2.238, "share_of_its_oxygens_on_Si": 0.38, "share_of_its_oxygens_on_Hf": 0.54}}, "Si_O_Si_bridges": 41, "oxygens_on_one_Si": 15, "O_O_bonds": 0}, "structure_from_the_learned_potentials": {"cell_angstrom": [10.5, 10.5, 29.0], "elements": "O O O Si O Si O Si O O O Si Si O Si O Si O O Si O O O Si Si O O O Si Si O Si O Si O Si O Si O Si O O Si O Si O O O O Si O O O O O O O O O O Si O Si O Si O O O O O Si O Hf Hf O Hf O O O O O O Hf O Hf Hf O Hf O Hf O O O O O Hf Hf Hf O O Hf O Hf O O O O Hf Hf O O O Hf O O O Hf O O Hf O O O Hf O O O O O O Hf O Hf O O O Hf O O Hf O O Hf O O O O Y O O Y O O O Dy Dy O Dy Dy O Dy Dy O O", "tags": "11101001101000111110100100000011100101010110010010110101001111001000111022211212212212111122111211121212112121212212112221222121211121221212122111111111111111111111", "positions_angstrom": [[2.571, 5.692, 9.858], [5.21, 2.465, 13.171], [4.521, 0.58, 9.821], [3.048, 6.274, 8.442], [5.599, 9.568, 12.632], [3.704, 4.766, 5.977], [3.866, 1.414, 7.487], [8.554, 9.264, 16.737], [0.009, 9.74, 12.172], [5.513, 8.206, 5.362], [9.667, 7.46, 11.177], [8.765, 9.824, 6.295], [5.03, 0.634, 8.304], [2.208, 0.648, 5.538], [1.612, 9.712, 11.939], [8.393, 10.492, 15.782], [5.657, 7.328, 9.032], [7.983, 9.499, 11.504], [8.857, 1.759, 9.667], [8.962, 6.721, 6.486], [6.857, 3.287, 14.938], [8.94, 5.704, 7.766], [10.147, 10.12, 5.45], [2.926, 6.939, 12.942], [7.987, 1.631, 8.281], [7.657, 6.452, 5.515], [0.04, 3.918, 8.923], [5.44, 9.821, 7.413], [5.764, 9.775, 5.806], [8.961, 4.293, 8.562], [9.491, 2.109, 17.957], [6.525, 8.769, 11.569], [0.88, 1.342, 9.339], [3.611, 1.467, 5.887], [2.461, 5.691, 5.374], [6.588, 3.322, 13.31], [8.666, 0.412, 7.484], [9.491, 3.12, 12.766], [1.766, 6.825, 7.621], [0.837, 10.213, 9.137], [6.324, 6.992, 7.559], [8.181, 4.462, 9.928], [2.808, 4.746, 11.147], [6.371, 1.542, 8.354], [6.106, 6.777, 5.954], [10.316, 2.867, 11.419], [8.414, 3.063, 7.632], [5.112, 5.533, 5.551], [1.893, 9.675, 10.313], [1.471, 6.856, 6.012], [6.115, 8.592, 9.962], [9.922, 9.574, 9.611], [4.819, 0.511, 5.21], [6.514, 4.865, 12.649], [8.879, 8.308, 6.891], [5.861, 6.059, 10.06], [3.632, 4.993, 7.597], [3.628, 3.132, 5.564], [2.263, 8.416, 12.716], [10.181, 2.318, 14.001], [9.48, 9.039, 11.092], [9.428, 4.725, 13.16], [1.202, 9.896, 5.957], [1.726, 8.403, 5.477], [5.476, 5.888, 11.689], [1.096, 9.805, 7.561], [4.09, 7.516, 8.64], [7.354, 10.024, 5.478], [7.924, 2.647, 12.647], [4.403, 4.607, 11.48], [10.339, 2.494, 9.831], [10.402, 6.494, 5.744], [4.121, 9.394, 23.356], [9.378, 9.39, 23.368], [5.268, 0.641, 23.79], [3.008, 9.515, 19.622], [6.857, 4.158, 20.11], [0.342, 2.389, 21.971], [3.376, 0.751, 14.947], [5.593, 5.893, 21.971], [5.264, 4.144, 23.785], [2.07, 5.653, 17.81], [4.117, 5.891, 23.355], [8.124, 2.39, 21.785], [5.583, 0.721, 18.262], [1.459, 0.641, 22.253], [6.869, 2.485, 18.114], [1.59, 1.558, 14.612], [2.42, 3.385, 15.113], [8.203, 5.783, 19.645], [0.344, 9.391, 21.973], [8.119, 5.893, 21.784], [7.273, 9.281, 17.85], [9.863, 6.38, 18.72], [4.391, 2.376, 17.904], [1.454, 7.64, 22.249], [5.552, 4.244, 18.333], [3.017, 2.42, 19.608], [7.314, 7.685, 20.036], [2.828, 0.646, 23.728], [0.509, 0.701, 18.263], [0.021, 7.636, 23.783], [2.93, 5.783, 19.674], [5.263, 7.642, 23.786], [6.771, 7.188, 12.074], [6.936, 0.535, 19.98], [8.082, 0.642, 23.746], [5.872, 7.63, 17.845], [4.118, 2.391, 23.358], [0.598, 0.918, 16.148], [2.867, 5.888, 21.766], [1.688, 0.627, 20.085], [1.455, 4.139, 22.251], [2.873, 9.402, 21.768], [4.503, 4.621, 16.543], [5.599, 9.394, 21.976], [8.288, 2.374, 19.614], [4.606, 6.359, 18.76], [2.824, 4.143, 23.724], [9.376, 2.387, 23.368], [0.339, 5.888, 21.968], [9.342, 4.05, 19.795], [8.078, 7.642, 23.741], [6.709, 4.142, 22.267], [0.021, 4.138, 23.785], [9.523, 0.63, 19.913], [2.871, 2.389, 21.767], [4.365, 6.992, 12.208], [2.825, 7.643, 23.718], [3.226, 6.682, 14.521], [8.294, 9.559, 19.708], [9.496, 4.196, 16.351], [9.373, 5.888, 23.367], [4.184, 0.752, 19.796], [8.078, 4.141, 23.741], [8.128, 9.399, 21.785], [2.694, 5.281, 15.817], [0.025, 0.638, 23.788], [2.046, 7.644, 20.01], [6.713, 0.643, 22.27], [5.623, 0.581, 16.273], [5.598, 2.392, 21.977], [6.708, 7.642, 22.268], [1.644, 2.394, 18.169], [4.183, 4.096, 19.788], [2.172, 0.598, 12.622], [8.983, 7.816, 16.184], [0.246, 4.158, 18.175], [1.817, 9.532, 18.017], [5.488, 7.969, 16.018], [8.441, 5.819, 11.45], [2.112, 5.645, 12.37], [4.738, 9.181, 18.585], [7.003, 5.785, 17.982], [3.855, 1.717, 11.461], [8.733, 2.163, 15.848], [0.844, 6.294, 15.736], [0.638, 7.613, 17.544], [4.94, 9.616, 14.73], [2.389, 3.215, 11.053], [9.364, 5.831, 15.139], [4.671, 2.485, 15.551], [9.678, 9.428, 18.009], [1.675, 4.176, 20.13]]}, "structure_after_r2SCAN": {"cell_angstrom": [10.5, 10.5, 29.0], "elements": "O O O Si O Si O Si O O O Si Si O Si O Si O O Si O O O Si Si O O O Si Si O Si O Si O Si O Si O Si O O Si O Si O O O O Si O O O O O O O O O O Si O Si O Si O O O O O Si O Hf Hf O Hf O O O O O O Hf O Hf Hf O Hf O Hf O O O O O Hf Hf Hf O O Hf O Hf O O O O Hf Hf O O O Hf O O O Hf O O Hf O O O Hf O O O O O O Hf O Hf O O O Hf O O Hf O O Hf O O O O Y O O Y O O O Dy Dy O Dy Dy O Dy Dy O O", "tags": "11101001101000111110100100000011100101010110010010110101001111001000111022211212212212111122111211121212112121212212112221222121211121221212122111111111111111111111", "positions_angstrom": [[2.664, 5.658, 9.919], [5.501, 2.646, 12.862], [4.514, 0.509, 9.797], [3.048, 6.274, 8.442], [5.547, 9.828, 12.344], [3.704, 4.766, 5.977], [3.866, 1.414, 7.487], [8.993, 9.29, 16.116], [-0.063, 9.771, 12.069], [5.513, 8.206, 5.362], [9.649, 7.601, 10.912], [8.765, 9.824, 6.295], [5.03, 0.634, 8.304], [2.208, 0.648, 5.538], [1.51, 9.696, 11.742], [8.791, 10.523, 15.193], [5.671, 7.4, 8.984], [7.963, 9.713, 11.352], [8.89, 1.771, 9.656], [8.962, 6.721, 6.486], [6.997, 3.429, 14.761], [8.94, 5.704, 7.766], [10.147, 10.12, 5.45], [3.001, 7.126, 12.88], [7.987, 1.631, 8.281], [7.657, 6.452, 5.515], [0.04, 3.918, 8.923], [5.44, 9.821, 7.413], [5.764, 9.775, 5.806], [8.961, 4.293, 8.562], [10.051, 1.983, 17.329], [6.534, 8.976, 11.385], [0.955, 1.376, 9.234], [3.611, 1.467, 5.887], [2.461, 5.691, 5.374], [6.809, 3.538, 13.131], [8.666, 0.412, 7.484], [9.721, 3.275, 12.588], [1.766, 6.825, 7.621], [0.827, 10.261, 9.061], [6.324, 6.992, 7.559], [8.176, 4.421, 9.929], [3.046, 4.754, 11.234], [6.371, 1.542, 8.354], [6.106, 6.777, 5.954], [10.554, 2.83, 11.309], [8.414, 3.063, 7.632], [5.112, 5.533, 5.551], [1.835, 9.572, 10.161], [1.471, 6.856, 6.012], [6.136, 8.722, 9.814], [9.866, 9.752, 9.5], [4.819, 0.511, 5.21], [6.739, 5.127, 12.629], [8.879, 8.308, 6.891], [6.015, 6.217, 10.072], [3.632, 4.993, 7.597], [3.628, 3.132, 5.564], [2.168, 8.457, 12.559], [10.406, 2.517, 13.852], [9.421, 9.172, 10.937], [9.645, 4.894, 12.85], [1.202, 9.896, 5.957], [1.726, 8.403, 5.477], [5.622, 6.165, 11.711], [1.096, 9.805, 7.561], [4.09, 7.516, 8.64], [7.354, 10.024, 5.478], [8.15, 2.824, 12.541], [4.613, 4.882, 11.579], [10.384, 2.475, 9.742], [10.402, 6.494, 5.744], [4.642, 9.273, 22.687], [9.899, 9.268, 22.699], [5.788, 0.52, 23.121], [3.484, 9.38, 18.969], [7.355, 4.028, 19.399], [0.862, 2.268, 21.302], [3.686, 0.796, 14.151], [6.114, 5.772, 21.302], [5.785, 4.023, 23.116], [2.515, 5.661, 17.189], [4.638, 5.77, 22.686], [8.644, 2.269, 21.116], [6.076, 0.567, 17.67], [1.98, 0.52, 21.584], [7.436, 2.234, 17.423], [1.783, 1.554, 14.109], [2.669, 3.314, 14.705], [8.708, 5.657, 18.963], [0.865, 9.27, 21.304], [8.64, 5.772, 21.115], [7.722, 9.305, 17.247], [10.336, 6.366, 18.111], [4.962, 2.334, 17.354], [1.974, 7.519, 21.58], [5.987, 4.216, 17.65], [3.522, 2.331, 18.945], [7.789, 7.568, 19.358], [3.348, 0.525, 23.059], [1.025, 0.581, 17.619], [0.542, 7.515, 23.114], [3.416, 5.684, 19.014], [5.784, 7.521, 23.117], [6.823, 7.454, 12.025], [7.442, 0.423, 19.386], [8.603, 0.521, 23.077], [6.42, 7.542, 17.279], [4.639, 2.27, 22.688], [1.122, 0.551, 15.576], [3.387, 5.767, 21.097], [2.192, 0.513, 19.434], [1.976, 4.018, 21.581], [3.393, 9.281, 21.099], [4.744, 4.58, 15.972], [6.12, 9.273, 21.307], [8.826, 2.261, 18.955], [5.144, 6.204, 18.134], [3.345, 4.022, 23.055], [9.896, 2.266, 22.698], [0.86, 5.767, 21.298], [9.866, 3.955, 19.129], [8.599, 7.521, 23.072], [7.23, 4.021, 21.598], [0.541, 4.017, 23.116], [10.026, 0.523, 19.312], [3.392, 2.268, 21.098], [4.452, 7.268, 12.197], [3.345, 7.522, 23.049], [3.313, 7.184, 14.5], [8.811, 9.466, 19.069], [9.473, 4.151, 16.141], [9.894, 5.766, 22.698], [4.662, 0.63, 19.134], [8.598, 4.02, 23.072], [8.648, 9.278, 21.116], [2.969, 5.248, 15.23], [0.546, 0.518, 23.119], [2.542, 7.53, 19.409], [7.234, 0.522, 21.601], [5.777, 0.378, 15.723], [6.119, 2.271, 21.308], [7.229, 7.522, 21.599], [2.179, 2.277, 17.48], [4.674, 4.016, 19.156], [2.054, 0.604, 12.292], [9.424, 7.844, 15.567], [0.727, 4.073, 17.446], [2.323, 9.37, 17.37], [6.068, 7.814, 15.453], [8.474, 5.983, 11.24], [2.378, 5.645, 12.548], [5.218, 9.019, 18.006], [7.519, 5.71, 17.269], [4.054, 1.426, 11.61], [8.778, 2.18, 15.473], [0.956, 5.848, 15.318], [1.045, 7.541, 16.82], [4.933, 9.353, 14.368], [2.769, 3.199, 11.305], [9.33, 5.739, 14.886], [4.845, 2.386, 15.074], [10.14, 9.368, 17.372], [2.177, 4.066, 19.452]]}, "notes_on_the_results": {"known_limit": "Where our DFT code holds a lanthanide's 4f shell in the core, it uses pslibrary's PAW files with an added f projector. That projector was set by agreement with VASP, so a repeat in VASP isn't wholly independent. "}, "run_times": ["melt and quench of 2 cells with the learned potential PET-MAD, 64 runs (164 atoms): 2,912 to 4,964 s each on 4 vCPUs (AMD EPYC, Intel Xeon).", "r²SCAN relaxation in our DFT code, 128 runs (164 atoms): 131 to 1,145 s each on 16 vCPUs (AMD EPYC, Intel Xeon).", "HSE06 single point in our DFT code, 4 runs (164 atoms): 548 to 1,209 s each on 16 vCPUs (AMD EPYC, Intel Xeon)."]}